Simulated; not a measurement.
{"formula": "CaLa2Mg6", "space_group": "P6/mmm", "property": "orbital make-up of the electronic states", "method": {"name": "r²SCAN, with Löwdin's projections of the states", "program": "our DFT code", "known_error": "In our tests on 61 crystals, our DFT code and VASP agreed within 0.05 eV on a centre and 1 point on a share nine times in ten, but another choice of orbitals often changes a share by 10 to 60% of itself, and typically moves a centre by 0.1 eV, or by 0.3 for an early metal's d and 0.7 for a metal's p."}, "notes": ["Our DFT code projects the states on free atoms' orbitals, made orthogonal by Löwdin's method, and our own script averages over energy, so counts and shares are approximate.", "A shell's centre is the mean energy of the middle 80% of its filled states, over all its element's atoms, and its marks are the means around their 10% and 90% points. Its count includes its share of the bonds, so a formally empty shell has one too.", "Energies are from the Fermi level, and states are counted down to −12 eV, or −17 for La 5d. A shell may have gaps between its marks, so its centre is a mean and needn't be a level. Weight in a distant band can pull a mark far out, and the centre too.", "Densities of states are of both spins, and are converged to about 5%, except beside narrow peaks and in dips. Those at the Fermi level are averaged over about 0.1 eV, so beside a steep edge they take in its tail.", "The empty d shell of Ca is projected on for the shares, and not for the counts.", "The d shells of Ca and La are wide enough to take in part of the neighbours' states, so their weight in the filled states and at the Fermi level can be too high.", "The f shell of La is empty in the free atom, so its count is mixed in from other states, and its weight in the filled states and at the Fermi level depends much on the projection."], "caution": "Some of these results are doubtful; see the notes after them.", "values": {"filled_shells": {"La 5d": {"electrons_per_atom": 3.0, "centre_eV": -1.28, "lower_mark_eV": -3.0, "upper_mark_eV": -0.2}, "La 4f": {"electrons_per_atom": 0.1, "centre_eV": -0.68, "lower_mark_eV": -1.9, "upper_mark_eV": -0.1}}, "states_at_the_fermi_level_per_eV_per_atom": 0.73, "mean_states_per_eV_per_atom_in_ranges_from_the_fermi_level": {"−1.5 to 0 eV": 0.68, "−0.3 to 0 eV": 0.63, "0 to 0.3 eV": 0.8, "0 to 1.5 eV": 0.81}, "shares_at_the_fermi_level_percent": {"La 5d": 42, "Ca 3d": 11, "La 4f": 4, "the rest": 44}, "states_at_the_fermi_level_per_eV_per_atom_of_its_element": {"Ca 3d": 0.7, "La 5d": 1.38, "La 4f": 0.13}}, "structure": {"cell": {"a": 9.302, "c": 3.443}, "sites": [["Ca", "1a", 0, 0, 0], ["La", "2c", "1/3", "2/3", 0], ["Mg", "6k", 0.3324, 0, 0.5]], "relaxed_in": "r²SCAN", "starting_structure": "a calculated one from the Alexandria database"}, "ground_state": {"method": "r²SCAN", "program": "our DFT code", "energy_above_hull_meV_per_atom": 55, "magnetic_order": "none"}, "notes_on_the_results": {"notes": ["Within 1.5 eV of the Fermi level the density of states, per eV and atom and averaged over about 0.1 eV, is highest (1.12) at +1.40 eV. Within 1.5 eV of the Fermi level it is lowest (0.42) at the lower end of that range.", "The rest of the states lies in shells that aren't named, such as most elements' outer s, or in no orbital, as between the atoms. At the Fermi level it is so large that the named shells are a poor description. Most metals' empty p shells aren't projected on, so their neighbours' counts and shares take in part of that weight."]}, "run_times": {"this_property": ["Our DFT code, r²SCAN single point with density of states, 2 runs (9 atoms, 250 k-points, 1,216-point k-mesh for the density of states): 14 s each on 16 vCPUs (AMD EPYC).", "Of these, the runs added for the analysis of the shells (methods run: r²SCAN) used 3.7 vCPU-minutes.", "Of these, the runs added for the analysis of the Fermi level (methods run: r²SCAN) used 3.7 vCPU-minutes.", "A calculation may also rest on runs that weren't added for it."]}}